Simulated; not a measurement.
{"formula": "SrPdSn", "space_group": "Pnma", "property": "band gap", "method": {"name": "HSE06, without phonons or spin–orbit coupling", "program": "dft", "known_error": "In our tests HSE06 closed several narrow gaps, of up to 0.3 eV, and an optical one of 0.75 eV. A zero can also be false where the real crystal has a lower symmetry."}, "values": {"band_gap_eV": 0.0, "band_gap_with_spin_orbit_eV": null}, "structure": {"cell": {"a": 7.704, "b": 4.782, "c": 8.077}, "sites": [["Sr", "4c", 0.0229, 0.25, 0.1824], ["Pd", "4c", 0.301, 0.25, 0.8935], ["Sn", "4c", 0.1618, 0.25, 0.5749]], "relaxed_in": "r²SCAN", "starting_structure": "a calculated one from the Alexandria database"}, "ground_state": {"method": "r²SCAN", "program": "dft", "energy_above_hull_meV_per_atom": 19, "band_gap_eV": 0.0, "band_gap_with_spin_orbit_eV": 0.0, "magnetic_order": "none"}, "notes_on_the_results": {"notes": ["HSE06 with spin–orbit coupling wasn't run, since so plain a metal would have no gap with it either.", "The remaining notes are on the crystal's structure and ground state.", "The crystal lies 19 meV per atom above another structure of this formula, one from Alexandria in space group P2_1/c."]}, "run_times": {"this_property": ["HSE06 single point with band energies (12 atoms, 54 k-points, bands at 8 k-points): 32 s on 16 vCPUs (AMD EPYC)."]}}